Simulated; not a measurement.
{"formula": "V7Co", "space_group": "I4/mmm", "property": "magnetocrystalline anisotropy and orbital moments", "method": {"name": "r²SCAN with spin–orbit coupling, in the projected form, by second variation, summed by tetrahedra", "program": "dft", "known_error": "On 20 ferromagnetic metals in our tests, given their measured structures and orders, it had the measured easy direction for 16 and the anisotropy constant within a factor of two for 10, but another order can reverse its sign. r²SCAN has no unique form for spins that can tilt. On 60 random magnets with small cells, in the DFT code but with smearing, older PAW data and coarser k-meshes, the spin–orbit part in its multicollinear form, which we trust less, differed from the projected form's by a median of 21%, and had the other sign for 6. In the projected form, second variation came within 10% of self-consistent runs for 56 of the 58 of those that had both."}, "notes": ["The anisotropy is for 0 K, and includes the dipolar energy. We haven't tested the orbital moments against measurements.", "An element's sites are numbered as they come in the structure.", "The remaining notes are on the crystal's structure and ground state.", "r²SCAN can give a metal moments that are too large, or that the real one lacks, and can choose the wrong order."], "values": {"anisotropy_constant_MJ_per_m3": -0.0034, "anisotropy_energy_meV_per_magnetic_atom": -0.0021, "easy_plane_at_right_angles_to": "c", "direction_is_clear_of_the_k_point_error": false, "orbital_moments_μB": {"spins along c": {"V2": -0.004, "V3": -0.007, "Co": 0.04}, "spins along a": {"V2": -0.003, "V3": -0.006, "Co": 0.041}}}, "structure": {"cell": {"a": 4.159, "c": 11.807}, "sites": [["V", "2a", 0, 0, 0], ["V", "4e", 0, 0, 0.2459], ["V", "8g", 0, 0.5, 0.1237], ["Co", "2b", 0, 0, 0.5]], "relaxed_in": "r²SCAN", "starting_structure": "a calculated one from the Alexandria database"}, "ground_state": {"method": "r²SCAN", "program": "dft", "energy_above_hull_meV_per_atom": null, "magnetic_order": "ferrimagnetic"}, "notes_on_the_results": {"notes": ["Spin–orbit coupling is added to the collinear state by second variation. In r²SCAN the spin moments within atomic spheres are V1 0.19, V2 −0.09, V3 −0.18, Co 1.10 μB.", "The spins come out lying in the plane at right angles to c. Along c they cost 0.0021 meV per magnetic atom more, so K = −0.0034 MJ/m³, to within about 0.0043 from the k-points and how they are summed. K is too near its error, so which direction is easier isn't settled.", "In meV per magnetic atom, the energy along a less that along c is made of +0.0085 from spin–orbit coupling in second variation with smearing, −0.0055 from removing the smearing and −0.0051 from the dipolar fields between the atoms (without a sample's shape). Half the change in each element's spin–orbit energy is V −0.0076, Co +0.0154. That splits what two elements cause together equally between them, and would add up to the first part if second order were exact. The shares leave out what removing the smearing adds, so they are at best a rough guide to which element causes the anisotropy.", "Orbital moments are means over a site's atoms, projected on orthogonalised (Löwdin) atomic orbitals, in second variation, and positive where parallel to the atom's spin.", "The dipolar part is summed over the spin density of the run without spin–orbit coupling. It leaves out each atom's field on itself, taking an atom to be all the points that lie nearest to it. With touching spheres as the atoms, it would be −0.0049 meV per magnetic atom, in place of −0.0051.", "In its projected form, r²SCAN sees the spin density only along the direction that is being tested, so a tilt of the spins away from that direction has no exchange field.", "The finest k-mesh has 4,096 points. The directions' energies are summed on it by tetrahedra, which have no smearing but converge more slowly with the k-mesh. The density, the spin and orbital moments and the elements' shares have a Gaussian smearing of 0.1 eV. The PAW data and the cutoff, of 561 eV, are the defaults of the DFT code.", "The remaining notes are on the crystal's structure and ground state.", "The energy above the hull isn't given."]}, "run_times": {"this_property": ["r²SCAN single point (8 atoms, 512 k-points, spin-polarised): 41 s on 4 vCPUs (Intel Xeon).", "NumPy and SciPy, dipolar sum over the spin density: 7 s on 4 vCPUs (Intel Xeon).", "r²SCAN single point with force-theorem magnetic anisotropy, continued from the converged state, 2 runs (8 atoms, 512 k-points, spin-polarised): 5.0 min and 12 min (4,096-point k-mesh for the non-self-consistent bands) on 4 vCPUs (Intel Xeon).", "Together these used 71 vCPU-minutes."]}}